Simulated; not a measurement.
{"material": "amorphous SiO₂/largely crystalline HfO₂ with an oxide layer of 75% Ac and 25% Pb", "family": "dipole layers between amorphous silica and largely crystalline hafnia", "design": {"dopant": "Pb", "codopant": "Ac", "share": 75}, "added_cations_1e14_per_cm2": {"Ac": 5.44, "Pb": 1.81}, "method": "Learned potentials made this structure. NEP89 quenched the two films, and PET-MAD relaxed them, and then, with every mass set to 25 u, melted the middle of the stack at 5000 K, held it at 3200 K for 4.5 ps, cooled it to 1400 K in 9 ps and then to 100 K, and relaxed it. r²SCAN at 500 eV (PAW, Γ point, dipole correction) then relaxed it for up to 12 steps, towards 0.12 eV/Å. Atoms tagged 0 stayed where the potentials put them, and those tagged 2 moved as one body. The undoped stacks' and crystalline oxides' values were calculated beforehand in the DFT code, with the same PAW files. A threshold shift is the vacuum step of a blank, which is the same stack with a layer of HfO₂, less this stack's.", "check_against_measurements": "This method missed its check: for six elements, differences between mean shifts were 0.32 V off, where 0.25 was allowed and predicting no change gives 0.44. That supports a large change's direction, and not its size. The other quantities are unchecked. No measured shift was compared for Ac. No measured shift was compared for Pb.", "limits": "There is no silicon channel, gate metal or fixed charge, and the layer was put at the interface by hand. The potentials have no explicit long-range electrostatics. PET-MAD's energies favour large dipoles more than r²SCAN's do, so it probably exaggerates differences between layers. The slab's free faces can set its gap. The melt's height is fixed by an assumed volume for each oxide, which the added thickness mostly repeats.", "note": "This is one small glass. Its step scatters from glass to glass by 0.6 to 1.2 V, depending on the layer, so only the mean of many is a prediction. A state's shares are as the DFT code divides it among the atoms, and another division would give other shares.", "zero_of_the_shifts": "The blank only adds HfO₂ to HfO₂, which should shift nothing, yet its vacuum step lies 0.26 ± 0.05 V from that of the stack with no layer, for an unknown cause. So the zero of these shifts is unsure by about that much, and those from the blank were mostly more negative than the measured ones.", "threshold_shift_of_all_cells_V": {"mean": -0.815, "standard_error": 0.072, "cells": 127, "mean_from_the_stack_with_no_layer": -0.549}, "r2SCAN": {"vacuum_step_hafnia_less_silica_eV": -0.164, "slab_gap_eV": 3.456, "highest_filled_state_shares": {"O": 0.91, "Si": 0.01, "Hf": 0.02, "Ac": 0.03, "Pb": 0.03}, "lowest_empty_state_shares": {"O": 0.38, "Si": 0.04, "Hf": 0.0, "Ac": 0.0, "Pb": 0.57}, "threshold_shift_V": -0.752, "largest_force_left_eV_per_angstrom": 0.061, "dopants": {"Ac": {"effective_coordination_number": 5.63, "oxygen_bond_angstrom": 2.539, "share_of_its_oxygens_on_Si": 0.34, "share_of_its_oxygens_on_Hf": 0.69}, "Pb": {"effective_coordination_number": 2.42, "oxygen_bond_angstrom": 2.314, "share_of_its_oxygens_on_Si": 0.8, "share_of_its_oxygens_on_Hf": 0.4}}, "Si_O_Si_bridges": 43, "oxygens_on_one_Si": 10, "O_O_bonds": 0}, "structure_from_the_learned_potentials": {"cell_angstrom": [10.5, 10.5, 30.0], "elements": "O O O O O O O O O O Si O O Si O Si O Si Si Si O O Si O Si Si O O O O O O O O O Si Si Si Si O O O O Si Si Si Si O O O O O O Si O Si Si Si O Si Si O O O Si O O O O O O O O O Hf O O Hf O O O O Hf Hf O Hf Hf O O O O O O O Hf Hf Hf O O O Hf O O O O Hf O O O O O Hf Hf O O O O Hf O O O Hf Hf O O Hf Hf O O O Hf O Hf O O Hf Hf O Hf O Hf O O O Ac O Ac Ac Ac O Ac O Ac O Pb O Pb O O O O O O", "tags": "1111110101100110011011001100011111101000000011001010110101000101010000002122121222221111211211111221122111122212122222112121221122222111112122111111111111111111111", "positions_angstrom": [[1.946, 4.879, 11.87], [6.693, 8.762, 12.259], [9.854, 10.168, 10.958], [1.612, 0.466, 9.803], [9.987, 5.482, 11.121], [10.314, 3.844, 13.16], [4.453, 9.65, 6.786], [5.409, 6.021, 15.022], [8.537, 1.467, 6.337], [7.993, 7.07, 10.499], [3.366, 4.418, 11.2], [7.376, 3.233, 5.024], [0.946, 4.693, 7.026], [3.063, 1.446, 14.373], [9.677, 1.242, 13.19], [6.876, 3.673, 8.947], [5.668, 2.308, 6.549], [10.067, 10.217, 12.574], [1.795, 2.074, 10.226], [7.638, 4.477, 6.065], [7.64, 4.575, 10.053], [6.957, 2.131, 9.496], [7.037, 1.801, 5.809], [3.736, 7.984, 8.845], [0.376, 2.348, 12.943], [0.062, 10.333, 9.517], [4.227, 7.091, 6.438], [0.634, 2.072, 6.617], [2.06, 8.692, 6.919], [4.665, 4.303, 12.098], [1.649, 2.162, 13.899], [3.597, 5.496, 9.944], [1.021, 9.872, 13.11], [0.676, 2.221, 11.365], [0.382, 6.23, 13.654], [10.15, 5.696, 7.05], [6.791, 7.273, 11.58], [1.544, 3.213, 7.355], [5.978, 0.838, 9.196], [6.539, 0.26, 5.432], [0.088, 8.867, 8.751], [5.784, 6.479, 8.414], [7.687, 3.846, 7.563], [4.573, 2.698, 7.675], [7.435, 9.215, 13.637], [4.582, 6.706, 9.501], [0.469, 8.68, 7.169], [9.09, 5.178, 5.924], [5.329, 7.213, 10.853], [5.279, 3.87, 8.59], [5.605, 0.276, 10.667], [10.352, 9.984, 6.394], [3.159, 2.777, 10.779], [6.85, 6.394, 14.469], [9.738, 0.863, 8.524], [0.445, 5.236, 12.428], [5.798, 6.813, 6.807], [8.83, 5.736, 10.027], [4.536, 1.378, 8.631], [9.944, 0.983, 6.924], [3.575, 8.362, 7.256], [7.125, 8.047, 14.753], [6.461, 5.6, 5.978], [7.005, 6.259, 12.825], [6.073, 9.755, 6.649], [3.788, 0.7, 13.083], [9.519, 5.755, 8.543], [6.605, 8.215, 6.497], [3.15, 3.108, 7.014], [6.627, 10.364, 8.065], [1.504, 2.949, 8.943], [10.481, 7.232, 6.652], [4.673, 1.366, 23.159], [1.205, 4.721, 19.054], [1.171, 8.087, 24.548], [1.168, 9.341, 22.965], [7.683, 10.2, 18.975], [6.42, 5.502, 23.448], [4.83, 10.356, 19.018], [1.173, 6.615, 23.16], [6.419, 4.128, 24.918], [8.167, 9.343, 22.965], [9.92, 5.504, 23.448], [4.673, 2.835, 24.55], [4.184, 2.562, 14.722], [1.174, 3.944, 20.931], [2.769, 3.466, 18.248], [9.946, 5.225, 21.216], [8.17, 6.618, 23.158], [8.144, 5.071, 19.228], [1.679, 2.004, 17.628], [1.174, 4.09, 22.968], [3.762, 9.037, 17.05], [5.752, 7.208, 18.07], [8.106, 1.496, 15.547], [1.401, 9.281, 20.707], [3.143, 0.361, 17.709], [2.922, 1.688, 24.976], [2.92, 4.129, 24.926], [2.95, 0.008, 21.371], [8.24, 3.688, 20.713], [9.916, 1.689, 24.975], [2.922, 6.939, 24.976], [4.758, 5.103, 19.215], [7.026, 2.87, 14.515], [6.616, 6.429, 19.673], [6.228, 8.069, 20.811], [6.42, 9.379, 24.924], [8.171, 1.371, 23.15], [4.671, 6.618, 23.157], [3.275, 8.162, 20.28], [9.918, 0.253, 23.449], [4.56, 4.079, 20.899], [6.419, 6.937, 24.975], [9.92, 6.939, 24.974], [4.677, 9.342, 22.963], [4.668, 4.09, 22.967], [2.92, 0.253, 23.448], [2.874, 5.223, 21.412], [10.101, 2.7, 20.661], [1.17, 1.366, 23.165], [4.647, 9.427, 20.869], [4.672, 8.087, 24.548], [9.945, 10.064, 20.984], [2.921, 9.38, 24.917], [8.171, 2.837, 24.544], [6.335, 1.348, 19.175], [8.055, 2.391, 19.164], [8.171, 4.095, 22.962], [6.425, 1.686, 24.973], [8.17, 8.088, 24.549], [9.919, 4.131, 24.919], [6.423, 0.25, 23.448], [6.101, 2.757, 20.621], [2.906, 2.947, 20.267], [9.998, 6.275, 19.271], [8.018, 9.28, 20.738], [6.42, 5.229, 21.329], [1.171, 2.839, 24.552], [8.437, 7.573, 19.683], [2.922, 5.501, 23.453], [9.916, 9.38, 24.92], [0.792, 7.577, 19.93], [6.755, 1.264, 17.007], [5.515, 3.968, 16.19], [1.638, 10.16, 18.861], [6.209, 9.156, 16.964], [3.109, 6.946, 18.214], [5.73, 2.297, 12.661], [4.38, 2.173, 17.998], [10.143, 4.958, 15.668], [6.457, 0.138, 21.226], [9.98, 1.194, 18.421], [9.323, 2.778, 16.414], [0.721, 9.283, 15.323], [9.016, 9.211, 13.289], [3.79, 9.662, 11.46], [7.95, 5.587, 15.299], [9.448, 10.497, 16.122], [3.219, 4.804, 16.89], [2.707, 0.486, 15.637], [10.453, 6.508, 17.383], [6.936, 0.092, 14.265]]}, "structure_after_r2SCAN": {"cell_angstrom": [10.5, 10.5, 30.0], "elements": "O O O O O O O O O O Si O O Si O Si O Si Si Si O O Si O Si Si O O O O O O O O O Si Si Si Si O O O O Si Si Si Si O O O O O O Si O Si Si Si O Si Si O O O Si O O O O O O O O O Hf O O Hf O O O O Hf Hf O Hf Hf O O O O O O O Hf Hf Hf O O O Hf O O O O Hf O O O O O Hf Hf O O O O Hf O O O Hf Hf O O Hf Hf O O O Hf O Hf O O Hf Hf O Hf O Hf O O O Ac O Ac Ac Ac O Ac O Ac O Pb O Pb O O O O O O", "tags": "1111110101100110011011001100011111101000000011001010110101000101010000002122121222221111211211111221122111122212122222112121221122222111112122111111111111111111111", "positions_angstrom": [[1.988, 4.839, 11.784], [6.855, 8.798, 12.127], [9.886, 10.208, 10.938], [1.641, 0.46, 9.737], [10.01, 5.458, 11.075], [10.386, 3.852, 13.104], [4.453, 9.65, 6.786], [5.514, 6.05, 14.798], [8.537, 1.467, 6.337], [8.027, 7.092, 10.366], [3.423, 4.4, 11.145], [7.376, 3.233, 5.024], [0.946, 4.693, 7.026], [3.182, 1.467, 14.273], [9.827, 1.221, 13.207], [6.876, 3.673, 8.947], [5.668, 2.308, 6.549], [10.22, 10.208, 12.535], [1.846, 2.057, 10.202], [7.638, 4.477, 6.065], [7.65, 4.57, 10.04], [6.963, 2.13, 9.478], [7.037, 1.801, 5.809], [3.736, 7.984, 8.845], [0.481, 2.367, 12.912], [0.085, 10.342, 9.504], [4.227, 7.091, 6.438], [0.634, 2.072, 6.617], [2.06, 8.692, 6.919], [4.749, 4.318, 11.985], [1.797, 2.233, 13.8], [3.604, 5.503, 9.893], [1.201, 9.862, 12.968], [0.723, 2.197, 11.329], [0.492, 6.282, 13.525], [10.15, 5.696, 7.05], [6.87, 7.299, 11.493], [1.544, 3.213, 7.355], [5.978, 0.838, 9.196], [6.539, 0.26, 5.432], [0.088, 8.867, 8.751], [5.784, 6.479, 8.414], [7.687, 3.846, 7.563], [4.573, 2.698, 7.675], [7.603, 9.213, 13.508], [4.592, 6.718, 9.508], [0.469, 8.68, 7.169], [9.09, 5.178, 5.924], [5.374, 7.215, 10.838], [5.279, 3.87, 8.59], [5.604, 0.238, 10.633], [10.352, 9.984, 6.394], [3.215, 2.757, 10.72], [6.982, 6.408, 14.341], [9.738, 0.863, 8.524], [0.506, 5.234, 12.351], [5.798, 6.813, 6.807], [8.84, 5.725, 10.016], [4.536, 1.378, 8.631], [9.944, 0.983, 6.924], [3.575, 8.362, 7.256], [7.27, 8.053, 14.609], [6.461, 5.6, 5.978], [7.178, 6.277, 12.699], [6.073, 9.755, 6.649], [3.857, 0.699, 12.979], [9.519, 5.755, 8.543], [6.605, 8.215, 6.497], [3.15, 3.108, 7.014], [6.627, 10.364, 8.065], [1.504, 2.949, 8.943], [10.481, 7.232, 6.652], [4.916, 1.44, 22.895], [1.36, 4.79, 18.772], [1.414, 8.162, 24.285], [1.411, 9.416, 22.702], [7.908, 10.305, 18.755], [6.662, 5.577, 23.185], [5.073, 10.452, 18.788], [1.416, 6.69, 22.897], [6.662, 4.202, 24.655], [8.41, 9.418, 22.702], [10.163, 5.579, 23.185], [4.915, 2.91, 24.287], [4.344, 2.534, 14.609], [1.386, 4.05, 20.67], [2.948, 3.526, 18.012], [10.172, 5.329, 20.979], [8.413, 6.693, 22.895], [8.413, 5.167, 18.954], [1.892, 2.035, 17.439], [1.417, 4.164, 22.705], [4.013, 9.135, 16.833], [6.028, 7.265, 17.779], [8.334, 1.554, 15.313], [1.652, 9.34, 20.469], [3.357, 0.42, 17.525], [3.165, 1.762, 24.712], [3.163, 4.203, 24.663], [3.194, 0.093, 21.114], [8.47, 3.801, 20.464], [10.159, 1.764, 24.712], [3.165, 7.014, 24.713], [5.004, 5.186, 18.93], [7.24, 2.892, 14.301], [6.866, 6.521, 19.387], [6.464, 8.147, 20.545], [6.663, 9.454, 24.66], [8.414, 1.445, 22.886], [4.914, 6.692, 22.893], [3.518, 8.252, 20.024], [10.161, 0.328, 23.186], [4.783, 4.191, 20.624], [6.662, 7.011, 24.712], [10.163, 7.013, 24.711], [4.92, 9.417, 22.7], [4.911, 4.165, 22.704], [3.163, 0.328, 23.185], [3.107, 5.332, 21.148], [10.325, 2.802, 20.45], [1.412, 1.44, 22.902], [4.89, 9.503, 20.607], [4.915, 8.162, 24.285], [10.181, 10.14, 20.731], [3.164, 9.455, 24.654], [8.413, 2.912, 24.281], [6.548, 1.468, 18.932], [8.278, 2.492, 18.959], [8.414, 4.17, 22.699], [6.668, 1.761, 24.71], [8.413, 8.162, 24.286], [10.162, 4.205, 24.656], [6.666, 0.325, 23.184], [6.295, 2.853, 20.38], [3.113, 3.058, 20.041], [10.247, 6.397, 19.036], [8.247, 9.364, 20.487], [6.67, 5.321, 21.06], [1.413, 2.913, 24.289], [8.679, 7.679, 19.423], [3.164, 5.575, 23.19], [10.158, 9.455, 24.657], [1.045, 7.602, 19.805], [6.997, 1.401, 16.798], [5.732, 4.026, 16.038], [1.837, 10.151, 18.601], [6.487, 9.282, 16.755], [3.329, 7.031, 17.927], [5.832, 2.252, 12.545], [4.59, 2.266, 17.808], [10.33, 5.022, 15.572], [6.692, 0.219, 20.997], [10.177, 1.214, 18.229], [9.588, 2.772, 16.188], [0.853, 9.257, 15.278], [9.196, 9.168, 13.226], [3.738, 9.622, 11.507], [8.056, 5.602, 15.207], [9.571, 10.45, 15.968], [3.357, 4.846, 16.643], [2.787, 0.489, 15.493], [10.748, 6.748, 17.174], [7.112, 0.106, 14.102]]}, "run_times": ["melt and quench of 2 cells with the learned potential PET-MAD, 64 runs (163 atoms): 2,033 to 6,212 s each on 4 vCPUs (AMD EPYC, Intel Xeon).", "r²SCAN relaxation, 128 runs (163 atoms): 341 to 1,994 s each on 16 vCPUs (AMD EPYC, Intel Xeon).", "HSE06 single point, 4 runs (163 atoms): 802 to 1,280 s each on 16 vCPUs (AMD EPYC, Intel Xeon)."]}